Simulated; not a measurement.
{"formula": "CdGa2Se4", "space_group": "I-4", "property": "Pockels effect", "method": {"name": "r²SCAN perturbation theory for χ⁽²⁾, the Raman tensors and the Born charges, and r²SCAN+rVV10 finite displacements for the vibrations at Γ, in a clamped cell at 0 K and at low optical frequency", "program": "The DFT code, with our own scripts for combining those by Veithen, Gonze and Ghosez's formula", "known_error": "In our tests on ten bulk crystals with gaps over 1.5 eV in r²SCAN, a main entry was typically 16% from the measured one and 0.6 to 1.3 times it, but three or four times off against films of AlN and GaN, and other entries were rougher."}, "notes": ["r is in Voigt's notation, with x, y and z along a, b and c. Symmetry gives the entries that aren't listed, and all change sign in the inverted crystal.", "Each largest value is over all polarisations of the light and directions of the field. The field's sense, which isn't given, is the one that makes r positive, and its parts' signs follow that.", "A field E changes the refractive index n by −n³rE/2.", "The remaining notes are on the crystal's structure and ground state.", "The gap in r²SCAN+rVV10 is typically 20 to 30% too narrow, by our tests."], "caution": "The crystal's structure or ground state is in some doubt; see the notes after the results.", "values": {"largest_r_pm_per_V": 4.32, "largest_n3r_pm_per_V": 73.7, "largest_n3r_over_the_permittivity_along_the_field_pm_per_V": 7.54, "of_the_largest_r": {"light_polarised": "at θ = 51° from z and φ = 39° from x", "field": "at θ = 63° from z and φ = 42° from x", "electrons_part_pm_per_V": 3.6, "ions_part_pm_per_V": 0.72, "clamped_permittivity_along_the_field": 9.77, "vibrations_that_give_most": [{"frequency_cm-1": 65, "part_pm_per_V": 0.76, "kinetic_energy": "49% on Se, 39% on Cd and 11% on Ga"}, {"frequency_cm-1": 237, "part_pm_per_V": -0.32, "kinetic_energy": "52% on Ga and 48% on Se"}]}, "r_pm_per_V": {"r41": 3.88, "r63": 3.17, "r13": 0.71, "r51": 0.64}, "electrons_parts_pm_per_V": {"r41": 3.07, "r63": 3.09, "r13": 0.66, "r51": 0.65}, "ions_parts_pm_per_V": {"r41": 0.81, "r63": 0.09, "r13": 0.05, "r51": -0.01}, "refractive_indices_for_light_polarised": {"across c": 2.572, "along c": 2.578}}, "structure": {"cell": {"a": 5.764, "c": 10.745}, "sites": [["Cd", "2a", 0, 0, 0], ["Ga", "2b", 0, 0, 0.5], ["Ga", "2c", 0, 0.5, 0.25], ["Se", "8g", 0.2399, 0.2251, 0.3611]], "relaxed_in": "r²SCAN+rVV10", "starting_structure": "a measured one from the Crystallography Open Database"}, "ground_state": {"method": "r²SCAN+rVV10", "program": "dft", "energy_above_hull_meV_per_atom": 0, "magnetic_order": "none"}, "notes_on_the_results": {"notes": ["The electrons' response keeps r²SCAN's own gap, which is about 2.0 eV on its k-mesh, though a mesh can miss the band edges. The cell is clamped, as above its acoustic resonances, so the part that a piezoelectric strain adds is left out.", "The product n³r is largest for about the same light and field as r.", "The ratio of n³r to the clamped permittivity along the field is largest for about the same light and field as r.", "The remaining notes are on the crystal's structure and ground state.", "Only estimates put some other structures of this formula higher, so one may still be lower. They rest partly on a stored DFT result in the DFT code's r²SCAN+D4, shifted by a fit to the scale of the DFT code's r²SCAN+rVV10, and partly on a structure that a learned potential relaxed, and DFT didn't."]}, "run_times": {"this_property": ["r²SCAN DFPT Raman tensors and χ⁽²⁾ with their ground state (7 atoms, 4×4×4 k-mesh, 7×7×7 k-mesh for the density and further k-points of its own for the field's response): 2.7 min on 16 vCPUs (AMD EPYC).", "r²SCAN+rVV10 finite-difference Γ-point phonons with their ground state (7 atoms, 5×5×5 k-mesh): 34 s on 16 vCPUs (AMD EPYC).", "r²SCAN DFPT permittivity and Born charges with their ground state (7 atoms, 5×5×5 k-mesh, further k-points of its own for the field's response): 23 s on 16 vCPUs (AMD EPYC).", "Together these used 59 vCPU-minutes."]}}